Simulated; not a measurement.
{"property": "how strain changes a point defect's energies", "host": "B2 RuAl", "formula": "RuAl", "defect": "P on a site of Ru", "symbol": "P_Ru", "method": "Plane-wave PAW DFT in our DFT code, in a supercell of 128 sites with 6×6×6 k-points, Methfessel–Paxton smearing of 0.2 eV and the defect's own symmetry, at 0 K and without vibrations, dispersion or spin–orbit coupling. It started on that site and was rattled and relaxed, and no other site was searched. PBEsol relaxed the atoms to 0.005 eV/Å without strain, and to 0.01 at each strain of the series. r²SCAN and RPBE each moved the atoms again, without strain. Each method has its own lattice and elastic constants, and its cutoff's middle is 390 eV in PBEsol, 450 eV in r²SCAN and 390 eV in RPBE. Each relaxed cell was searched for lower electronic states of that symmetry. A strained one starts from the unstrained structure and magnetic order, so another form may come lower under strain. Dipoles come from the stress less the perfect supercell's, averaged over the defect's own symmetry.", "known_error": "On about 4×4×4 k-points the main method (PBEsol, or RPBE in Fe, Co and Ni) missed 63 measured volumes of solutes and vacancies in elemental metals by just over 25% of their mean size on average, with every clear sign right, which narrowly fails a mark that was set beforehand. It was worst in iron and for both vacancies that were checked, whose contractions came out about twice the measured ones. No compound was checked. The series' departures from straight lines depend on the k-mesh, and are unsure.", "definitions": "Strain and stress are positive in tension. The conventional cell's a lies along x and its b in the plane of x and y, and tensors are listed as xx, yy, zz, yz, xz and xy. The elastic dipole is minus the formation energy's slope in the strain, with the atoms' chemical potentials fixed. The relaxation volume is that energy's slope in the pressure, where 1 Å³ is 6.24 meV/GPa. It's the crystal's change of volume at a fixed number of sites. An atom's listed neighbours are only its nearest, and may leave out bonds that are over about a tenth longer. Under biaxial strain the crystal is a film on the named plane with a free face, and under uniaxial stress a bar along the named direction with free sides, both by linear elasticity.", "notes": [], "host_crystal": {"space_group": "Pm-3m", "a_b_c_Å": {"PBEsol": [2.976, 2.976, 2.976], "r²SCAN": [2.983, 2.983, 2.983], "RPBE": [3.021, 3.021, 3.021]}, "volume_per_atom_Å3": {"PBEsol": 13.18, "r²SCAN": 13.27, "RPBE": 13.79}, "bulk_modulus_GPa": {"PBEsol": 219, "r²SCAN": 221, "RPBE": 194}, "elastic_constants_in_PBEsol_GPa": {"C11": 337, "C12": 160, "C44": 136}}, "structure_in_PBEsol": {"point_group_within_0.04_Å": "3m", "in_words": "One P has 4 Al at 2.48 to 2.63 Å and 3 Ru at 2.67 Å, and lies 0.33 Å from a site of Ru, which in the perfect crystal has 8 neighbours at a mean 2.58 Å.", "nearest_atoms_Å": ["P 0.00 0.00 0.00", "Al 1.43 1.43 1.43", "Al -1.78 1.37 1.37", "Al 1.37 1.37 -1.78", "Al 1.37 -1.78 1.37", "Ru -0.18 -0.18 2.66", "Ru 2.66 -0.18 -0.18", "Ru -0.18 2.66 -0.18"]}, "Bader_charges_and_volumes_in_PBEsol": "P -1.16 e and 18.5 Å³; the perfect host's Al +1.95 e and 5.3 Å³; the perfect host's Ru -1.95 e and 21.1 Å³", "elastic_dipole_eV": {"PBEsol": [3.1, 3.1, 3.1, 0.7, 0.7, 0.7], "r²SCAN": [2.6, 2.6, 2.6, 0.2, 0.2, 0.2], "RPBE": [3.1, 3.1, 3.1, 0.7, 0.7, 0.7]}, "relaxation_volume_Å3": {"PBEsol": 2.2, "r²SCAN": 1.9, "RPBE": 2.6}, "slopes_of_the_formation_energy": {"meV_per_%_of_biaxial_strain": {"(0 0 1)": {"PBEsol": -32, "r²SCAN": -28, "RPBE": -33}}, "meV_per_%_of_strain_under_uniaxial_stress": {"[1 0 0]": {"PBEsol": -11, "r²SCAN": -10, "RPBE": -11}}}, "agreement_of_the_methods": "Each of the defect's volumes and slopes has 3 methods. Of the 3 that aren't close to zero, they agree on every sign, and their range is a median 16% of the largest size. With PBEsol in VASP at 600 eV, on the same lattice, elastic constants and k-points, the relaxation volume of the defect is 2.0 Å³ against 2.2, which differs by 2% of the host's volume per atom. Its dipole's components change by up to 0.4 eV and its principal values by 0.4, of at most 4.4.", "series_in_PBEsol": {"hydrostatic_pressure": {"volume_change_%": [-1.5, 0.0, 1.5], "pressure_GPa": [3.41, 0.0, -3.17], "defect": {"change_in_formation_energy_meV": [41, 0, -51], "mean_distance_from_P_to_its_4_nearest_Al_Å": [2.592, 2.59, 2.592]}}, "biaxial_strain_on_(0 0 1)": {"strain_%": [-2.0, -1.0, 0.0, 1.0, 2.0], "stress_GPa": [-7.35, -3.56, 0.0, 3.35, 6.53], "volume_change_per_unit_strain": 1.05, "defect": {"change_in_formation_energy_meV": [-29, 5, 0, -56, -151], "mean_distance_from_P_to_its_4_nearest_Al_Å": [2.619, 2.624, 2.59, 2.621, 2.617]}}, "uniaxial_stress_along_[1 0 0]": {"strain_%": [-1.0, 0.0, 1.0], "stress_GPa": [-2.4, 0.0, 2.28], "volume_change_per_unit_strain": 0.36, "defect": {"change_in_formation_energy_meV": [-1, 0, -21], "mean_distance_from_P_to_its_4_nearest_Al_Å": [2.609, 2.59, 2.598]}}}, "run_times": ["PBEsol relaxation, in our DFT code (128 atoms): 65 s on 32 vCPUs (AMD EPYC 9755).", "PBEsol relaxation and search for lower states of the perfect supercell, in our DFT code (128 atoms): 69 s on 32 vCPUs (AMD EPYC).", "PBEsol relaxation and search for lower states, in our DFT code (128 atoms): 1,009 s on 32 vCPUs (Intel Xeon).", "PBEsol relaxations and searches for lower states under strain of the perfect supercell, in our DFT code, 3 runs (128 atoms): 167 to 805 s each on 32 vCPUs (AMD EPYC).", "PBEsol relaxations and searches for lower states under strain, in our DFT code, 3 runs (128 atoms): 971 to 3,265 s each on 32 vCPUs (AMD EPYC, Intel Xeon).", "PBEsol relaxations and searches for lower states under strain, in our DFT code, in which at least one calculation stopped for want of memory, 2 runs (128 atoms): 591 to 1,048 s each on 32 vCPUs (Intel Xeon).", "r²SCAN relaxation and search for lower states of the perfect supercell, in our DFT code (128 atoms): 114 s on 32 vCPUs (AMD EPYC).", "r²SCAN relaxation and search for lower states, in our DFT code (128 atoms): 1,335 s on 32 vCPUs (AMD EPYC 9755).", "RPBE relaxation and search for lower states of the perfect supercell, in our DFT code (128 atoms): 80 s on 32 vCPUs (AMD EPYC).", "RPBE relaxation and search for lower states, in our DFT code (128 atoms): 903 s on 32 vCPUs (AMD EPYC)."]}